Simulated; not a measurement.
{"formula": "CuPS", "space_group": "Pnma", "property": "orbital make-up of the electronic states", "method": {"name": "r²SCAN, with Löwdin's projections of the states", "program": "our DFT code", "known_error": "In our tests on 61 crystals, our DFT code and VASP agreed within 0.05 eV on a centre and 1 point on a share nine times in ten, but another choice of orbitals often changes a share by 10 to 60% of itself, and typically moves a centre by 0.1 eV, or by 0.3 for an early metal's d and 0.7 for a metal's p."}, "notes": ["Our DFT code projects the states on free atoms' orbitals, made orthogonal by Löwdin's method, and our own script averages over energy, so counts and shares are approximate.", "A shell's centre is the mean energy of the middle 80% of its filled states, over all its element's atoms, and its marks are the means around their 10% and 90% points. Its count includes its share of the bonds, so a formally empty shell has one too.", "Energies are from the Fermi level, and states are counted down to −12 eV, or −17 for P 3p and S 3p. A shell may have gaps between its marks, so its centre is a mean and needn't be a level. Weight in a distant band can pull a mark far out, and the centre too.", "Densities of states are of both spins, and are converged to about 5%, except beside narrow peaks and in dips. Those at the Fermi level are averaged over about 0.1 eV, so beside a steep edge they take in its tail.", "The rest of the states lies in shells that aren't named, such as most elements' outer s, or in no orbital, as between the atoms. Most metals' empty p shells aren't projected on, so their neighbours' counts and shares take in part of that weight.", "The remaining notes are on the crystal's structure and ground state.", "r²SCAN puts Cu's and Ag's filled d levels too high, so such a compound's gap is typically 0.6 to 1.1 eV too narrow, and can close."], "structure": {"cell": {"a": 11.079, "b": 3.547, "c": 5.283}, "sites": [["Cu", "4c", 0.1598, 0.25, 0.0934], ["P", "4c", 0.0079, 0.25, 0.3611], ["S", "4c", 0.336, 0.25, 0.3136]], "relaxed_in": "r²SCAN", "starting_structure": "a calculated one from the Alexandria database"}, "values": {"filled_shells": {"Cu 3d": {"electrons_per_atom": 9.7, "centre_eV": -2.99, "lower_mark_eV": -4.9, "upper_mark_eV": -1.7}, "P 3p": {"electrons_per_atom": 3.3, "centre_eV": null, "lower_mark_eV": null, "upper_mark_eV": -2.0}, "S 3p": {"electrons_per_atom": 4.7, "centre_eV": -4.87, "lower_mark_eV": -7.8, "upper_mark_eV": -1.4}}, "states_at_the_fermi_level_per_eV_per_atom": 0.035, "mean_states_per_eV_per_atom_in_ranges_from_the_fermi_level": {"−1.5 to 0 eV": 0.33, "−0.3 to 0 eV": 0.027, "0 to 0.3 eV": 0.11, "0 to 1.5 eV": 0.16}, "shares_at_the_fermi_level_percent": {"P 3p": 48, "S 3p": 17, "Cu 3d": 11, "the rest": 24}, "states_at_the_fermi_level_per_eV_per_atom_of_its_element": {"Cu 3d": 0.012, "P 3p": 0.051, "S 3p": 0.018}}, "ground_state": {"method": "r²SCAN", "program": "our DFT code", "energy_above_hull_meV_per_atom": 3, "magnetic_order": "none"}, "notes_on_the_results": {"notes": ["Part of P 3p lies far down, among the s bands, which pull its lower mark down to −11.7 eV, and can pull its centre too, which comes out at −5.85 eV, so neither is given as a value.", "Within 1.5 eV of the Fermi level the density of states, per eV and atom and averaged over about 0.1 eV, is highest (0.85) at the lower end of that range. Within 1.5 eV of the Fermi level it is lowest (0.021) at −0.10 eV."]}, "run_times": {"this_property": ["Our DFT code, r²SCAN single point with density of states (12 atoms, 280 k-points, 1,482-point k-mesh for the density of states): 28 s on 16 vCPUs (AMD EPYC)."]}}